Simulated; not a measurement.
{"formula": "Cs2(UO2)2(SO4)3", "space_group": "P-42_1m", "property": "relaxed structure and formation energy", "method": {"name": "r²SCAN", "program": "dft", "known_error": "On compounds of Pa to Cm in our tests, with or without rVV10, it missed over 50 measured formation enthalpies by 0.07 to 0.08 eV per atom and 147 volumes by 2.2% on average. Its competing phases and elements may have used any of our builds. Put on one zero, their energies agreed within 0.13 meV per atom in nine of ten, but about one magnetic run in fifty ended in another state."}, "notes": ["A learned potential took the relaxation's first steps, and DFT finished it. No distortion of lower symmetry was looked for, except any that an order of spins or orbitals brings, so the crystal may be unstable against one.", "The values with spin–orbit coupling rest on a further run, with no atom moved. All the others leave it out. With Pa to Cm we haven't tested the coupling's effect on the formation energy against measurement, and it can differ much between functionals and between programs.", "The hull is built from a list of measured and predicted phases of these elements, in the same method. Most of those were relaxed by a learned potential and then loosely by DFT, which in a few left the potential's cell as it was.", "In our tests the cohesive energies of Th to Cm missed by up to 1 eV per atom.", "A label such as Cs1 counts that element's sites, in the structure's order.", "Our list of phases has no other structure of this formula, so none was compared.", "Uranium has no stable isotope, so this crystal is radioactive.", "Where empty 5f levels set the gap, that in r²SCAN can be far narrower than a hybrid functional's, and we haven't tested it against measurement.", "With spin–orbit coupling a gap in r²SCAN is usually too narrow, so it needn't be nearer the real one than the gap without."], "caution": "Some of these results are doubtful; see the notes after them.", "values": {"formation_energy_eV_per_atom": -2.315, "energy_above_hull_meV_per_atom": 0, "cohesive_energy_eV_per_atom": 5.21, "band_gap_eV": 2.49, "gap_is_direct": true, "least_direct_gap_eV": 2.49, "density_g_per_cm3": 4.73, "volume_Å3_per_atom": 16.71, "magnetic_order": "none", "formation_energy_with_spin_orbit_eV_per_atom": -2.321, "band_gap_with_spin_orbit_eV": 2.24, "least_direct_gap_with_spin_orbit_eV": 2.24, "dimensions_of_bonding": 3, "is_polar": false, "nearest_neighbours_Å": {"S–O": 1.44, "U–O": 1.76, "Cs–O": 3.1}, "neighbours": {"Cs1": "16 O (8 at 3.43, 4 at 3.67 and 4 at 3.80 Å)", "Cs2": "10 O at 3.10 to 3.41 Å", "U": "7 O (2 at 1.76 to 1.78 and 5 at 2.37 to 2.41 Å, the nearest two 179° apart) [distorted UO₇ pentagonal bipyramid]", "S1 and S2": "4 O at 1.44 to 1.50 Å", "O1": "1 U at 1.76 Å and 1 Cs at 3.16 Å", "O2": "1 S at 1.44 Å and 3 Cs (1 at 3.34 and 2 at 3.67 Å)", "O3": "1 U at 1.78 Å and 3 Cs (1 at 3.10 and 2 at 3.80 Å)", "O4": "1 S at 1.48 Å and 1 U at 2.37 Å", "O5": "1 S at 1.50 Å, 1 U at 2.41 Å and 2 Cs at 3.41 and 3.43 Å", "O6": "1 S at 1.47 Å, 1 U at 2.40 Å and 1 Cs at 3.43 Å"}, "shortest_distances_of_other_pairs_Å": {"Cs–S": 3.91}, "lowest_mixture_of_other_formulas": [{"formula": "UO2(SO4)", "space_group": "P2_1/c", "share_of_atoms": 0.696, "formation_energy_eV_per_atom": -2.368, "structure_is_from": "the Materials Project"}, {"formula": "Cs2SO4", "space_group": "Pnma", "share_of_atoms": 0.304, "formation_energy_eV_per_atom": -2.043, "structure_is_from": "the Materials Project"}], "energy_above_that_mixture_meV_per_atom": -46}, "measured": ["Measured at 150 K: a = 9.617 Å and c = 8.105 Å (Gurzhiy et al., Journal of Solid State Chemistry, 2017; COD 1560593). The relaxed volume is 2.5% larger. In the measured cell, the relaxed fractional coordinates put every atom within 0.04 Å of its measured place.", "Measured: density 4.74 g/cm³ (experimental density).", "Measured: volume 16.30 Å³/atom (150 K, diffraction)."], "structure": {"cell": {"a": 9.689, "c": 8.188}, "sites": [["Cs", "2a", 0, 0, 0], ["Cs", "2c", 0, 0.5, 0.135], ["U", "4e", 0.1941, 0.6941, 0.6373], ["S", "2b", 0, 0, 0.5], ["S", "4e", 0.3329, 0.8329, 0.2528], ["O", "4e", 0.1113, 0.6113, 0.4727], ["O", "4e", 0.2431, 0.7431, 0.1604], ["O", "4e", 0.2765, 0.7765, 0.8049], ["O", "4e", 0.3161, 0.8161, 0.432], ["O", "8f", 0.0188, 0.3055, 0.7889], ["O", "8f", 0.0827, 0.09, 0.3928]], "relaxed_in": "r²SCAN", "before_relaxation": {"source": "a measured one from the Crystallography Open Database", "space_group": "P-42_1m", "cell": {"a": 9.617, "c": 8.105}, "sites": [["Cs", "2a", 0, 0, 0], ["Cs", "2c", 0, 0.5, 0.1327], ["U", "4e", 0.1937, 0.6937, 0.6378], ["S", "2b", 0, 0, 0.5], ["S", "4e", 0.3324, 0.8324, 0.2502], ["O", "4e", 0.1102, 0.6102, 0.4729], ["O", "4e", 0.2416, 0.7416, 0.1612], ["O", "4e", 0.2768, 0.7768, 0.8063], ["O", "4e", 0.3167, 0.8167, 0.4315], ["O", "8f", 0.0193, 0.3045, 0.7928], ["O", "8f", 0.0822, 0.0913, 0.3929]]}}, "notes_on_the_results": {"notes": ["Through its 7 O, U shares corners with 5 S. Through its 4 O, S1 shares corners with 4 U. Through its 4 O, S2 shares corners with 3 U. That count leaves out Cs.", "The formation energy is relative to bcc Cs, α-U, orthorhombic S₈ and O₂ molecules.", "The relaxed crystal is itself among the listed phases, and the Materials Project or the COD lists a sample in its space group.", "No moments survive from a start with parallel spins.", "The band gap is direct, at Z. The conduction bands are as low at X, to within 0.01 eV.", "Its band edges weren't searched for again with spin–orbit coupling, so its gap with that may be too wide."]}, "run_times": {"relaxation_and_ground_state": ["The learned potential PET-OMat, first guess at the structure, which DFT may not use (46 atoms): 10 s on 4 vCPUs (Intel Xeon).", "r²SCAN single point, 2 runs (46 atoms): 22 s (54 k-points) and 25 s (3×3×3 k-mesh, spin-polarised) on 16 vCPUs (AMD EPYC).", "r²SCAN single point (46 atoms, 8 k-points): 22 s on 4 vCPUs (AMD EPYC).", "r²SCAN relaxation (46 atoms, 3×3×3 k-mesh, 9 steps): 2.3 min on 16 vCPUs (AMD EPYC).", "r²SCAN single point with band energies, 2 runs (46 atoms, 3×3×3 k-mesh): 21 s (bands at 11 k-points) and 40 s (bands at 33 k-points) on 16 vCPUs (AMD EPYC).", "r²SCAN+SOC single point with band energies (46 atoms, 8 k-points, bands at 12 k-points): 78 s on 16 vCPUs (AMD EPYC).", "Together these used 88 vCPU-minutes."]}}